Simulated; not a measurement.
{"step": "the O vacancy + H₂ → 2 H on its cations", "site": "a vacancy of O", "place": "2.6 Å into the amorphous In₃GaZn₂O₈ from interface 1, amorphous In₃GaZn₂O₈ under amorphous Al₂O₃", "stack": "amorphous Al₂O₃ on amorphous In₃GaZn₂O₈", "series": ["the reactions of one O vacancy (at O74, a vacancy of O) in a stack of amorphous Al₂O₃ on amorphous In₃GaZn₂O₈, by the reagent", "the step the O vacancy + H₂ → 2 H on its cations, at the O vacancy of amorphous In₃GaZn₂O₈ in a stack of amorphous Al₂O₃ on amorphous In₃GaZn₂O₈, by its depth at interface 1, amorphous In₃GaZn₂O₈ under amorphous Al₂O₃", "the O vacancy + H₂ → 2 H on its cations, at the vacancy that O74 leaves in a stack of amorphous Al₂O₃ on amorphous InGa₃Zn₂O₈, and in stacks made from the same glass, by the channel's share of In among In and Ga"], "model": "The clean cell has 270 atoms and is 11.0 × 11.0 Å in the plane. It repeats 15 Å of amorphous In₃GaZn₂O₈ and 12 Å of amorphous Al₂O₃, with no vacuum. The periodic stack has 15 Å of amorphous In₃GaZn₂O₈ and 12 Å of amorphous Al₂O₃, with two abrupt interfaces and no hydrogen. Both glasses were melted and quenched together, with walls to keep their cations from mixing, on the learned potential NEP89, and then annealed on the learned potential PET-MAD, while a restraint kept the layers from polarising along the normal. This one was chosen from 8 that r²SCAN relaxed, by their energies, gaps, built-in fields and odd coordinations. It was quenched as InGaZnO₄, and In then replaced half of the Ga, evenly in depth and on the sites with more neighbours. r²SCAN aged it by keeping whichever of 882 local disturbances lowered it, and relaxed its atoms and its period at a fixed area. The glass rearranged on that replacement, with atoms moving by up to 2.1 Å, so a site may have other neighbours than in the InGaZnO₄ stack. It is one model of many possible local structures.", "method": "Plane-wave PAW DFT in our DFT code, with waves that fade out about a cutoff of 510 eV and end at 561, the one k-point (¼, ¼, ¼) and 0.01 eV of Gaussian smearing. A model of springs sketched routes for this step, with its possible partners and the sides from which they meet. A learned potential followed those, and proposed 4 routes. The meta-GGA r²SCAN took a single point at each one's top, and relaxed the ends of each, with all atoms free in a fixed lattice. It ran a climbing-image nudged elastic band of five inner images on 2 of them, and the one with about the lowest top is given, with a preference for the named bonds and for low ends. The screened hybrid HSE06 then relaxed that route's ends and band again. The values in the double range-separated hybrid HISS are single points on HSE06's structures. The values in r²SCAN+rVV10 and the GGA RPBE are single points on r²SCAN's structures. The periodic images of each stage's fitted dipole are removed by this study's own model of layered dielectrics. Every functional's start, top and end were solved with a search for lower electronic states. This is one step at one site of one model, and another mechanism can be lower. The energies have no vibrations, tunnelling or temperature.", "known_errors": "Against 10 measured activation energies of H₂'s reaction with dangling bonds and of the H's loss, with zero-point terms, HSE06 was 0.35 eV off on average (16% of their size). That missed our marks, but beat predicting no change between like cases. The others' mean misses were: HISS 0.36 eV (17%), r²SCAN 0.39 eV (18%). At the Si and Ge of a channel, its barriers counted from H₂ in the gas were on average 0.33 eV too low (21%), and its energies to free an H atom 0.48 eV too high (18%). Some of the measured barriers count from H₂ dissolved in the oxide, which could move that first error by 0.1 eV (6%) either way. Those are all in Si, SiGe, SiC or SiO₂, and no other material's, passivant's or step's energy was checked. In 162 cases drawn at random, a wider search from another seed found a top over 0.1 eV lower in r²SCAN for 11, by up to 1.05 eV (65% of its barrier). In 124 cases, VASP's r²SCAN barrier on the same structures differed by 0.01 eV on average (0.9%). A site alone was relaxed once from the clean stack's structure, with no search for lower forms. ", "notes": ["In r²SCAN another route's start, with the reactants placed otherwise, lies 0.25 eV under this one's, so the barrier from there is that much higher.", "The two paths differ in whether In10–O132, In6–O132, In10–H271 and In3–H271 change, so some of the functionals' spread may come from that."], "conventions": "The reaction energy is the end's less the start's. Each is this route's own local minimum, with the reactants or the products side by side, and their lowest form can lie well under it. Atoms keep their numbers in the clean stack, but for added ones and the site's own H, which follow those, and z runs across the layers. Each near atom is given in one periodic image, so a bond may cross the cell's edge. An IAO charge is an atom's charge in our DFT code's intrinsic atomic orbitals.", "bonds_in_HSE06": {"broken": ["In10–O132", "In12–Zn44", "Zn43–O104", "H271–H272"], "formed": ["In6–O132", "In10–H271", "In12–H272", "Zn43–O85", "Zn44–H272"]}, "barrier_eV": {"HSE06": 0.16, "HISS": 0.18, "r²SCAN": 0.15, "r²SCAN+rVV10": 0.15, "RPBE": 0.22}, "reverse_barrier_eV": {"HSE06": 0.99, "HISS": 1.18, "r²SCAN": 0.91, "r²SCAN+rVV10": 0.89, "RPBE": 0.7}, "reaction_energy_eV": {"HSE06": -0.83, "HISS": -0.99, "r²SCAN": -0.76, "r²SCAN+rVV10": -0.74, "RPBE": -0.48}, "eV over the neutral site alone and H₂ in the gas": {"start": {"HSE06": 1.3, "HISS": 1.22, "r²SCAN": 1.25, "r²SCAN+rVV10": 1.15, "RPBE": 1.67}, "top": {"HSE06": 1.46, "HISS": 1.4, "r²SCAN": 1.39, "r²SCAN+rVV10": 1.3, "RPBE": 1.9}, "end": {"HSE06": 0.47, "HISS": 0.23, "r²SCAN": 0.49, "r²SCAN+rVV10": 0.41, "RPBE": 1.2}}, "agreement_of_the_functionals": {"spread_of_the_barrier": "0.07 eV, or 44% of HSE06's barrier", "all_give_the_reaction_energy_one_sign": true}, "paths": {"HSE06": {"distance_along_it_angstrom": [0.0, 0.9, 1.45, 2.05, 2.52, 2.98, 3.54], "uncorrected_energy_eV": [0.0, 0.16, -0.33, -0.73, -0.79, -0.79, -0.82], "lengths_angstrom": {"In3–H271": [2.23, 2.18, 1.99, 1.89, 1.89, 1.93, 1.94], "In6–O132": [2.83, 2.72, 2.66, 2.61, 2.65, 2.38, 2.23], "In10–O132": [2.22, 2.25, 2.3, 2.34, 2.32, 2.6, 2.95], "In10–H271": [2.17, 1.99, 1.88, 1.87, 1.9, 1.88, 1.85], "In12–Zn44": [2.63, 2.76, 2.97, 3.07, 3.1, 3.1, 3.15], "In12–H272": [2.45, 2.0, 1.75, 1.74, 1.75, 1.75, 1.75], "Zn43–O85": [2.69, 2.69, 2.68, 2.62, 2.37, 2.23, 2.1], "Zn43–O104": [2.16, 2.18, 2.18, 2.25, 2.49, 2.74, 2.96], "Zn44–H271": [2.97, 2.7, 2.77, 2.83, 2.83, 2.86, 2.99], "Zn44–H272": [2.43, 2.17, 2.05, 1.85, 1.79, 1.79, 1.85], "H271–H272": [0.77, 0.97, 1.56, 2.05, 2.21, 2.34, 2.27]}}, "r²SCAN": {"distance_along_it_angstrom": [0.0, 0.51, 0.97, 1.44, 1.94, 2.35, 2.81], "uncorrected_energy_eV": [0.0, 0.05, 0.14, -0.19, -0.6, -0.72, -0.76], "lengths_angstrom": {"In3–H271": [2.25, 2.25, 2.19, 2.02, 1.9, 1.89, 1.89], "In10–H271": [2.2, 2.1, 1.98, 1.89, 1.88, 1.9, 1.93], "In12–Zn44": [2.62, 2.64, 2.75, 2.91, 3.04, 3.09, 3.14], "In12–H272": [2.4, 2.23, 1.98, 1.76, 1.73, 1.75, 1.75], "Zn43–O85": [2.49, 2.52, 2.49, 2.48, 2.44, 2.31, 2.15], "Zn43–O104": [2.2, 2.21, 2.24, 2.24, 2.29, 2.44, 2.64], "Zn44–H271": [2.98, 2.81, 2.69, 2.76, 2.83, 2.85, 2.86], "Zn44–H272": [2.42, 2.29, 2.15, 2.01, 1.83, 1.75, 1.74], "H271–H272": [0.77, 0.81, 0.98, 1.48, 1.94, 2.16, 2.25]}}}, "hydrogen's_vibrations_in_r²SCAN": {"moving_atoms_with_all_others_held": ["H271", "H272"], "harmonic_modes_per_cm": {"start": [455, 504, 633, 787, 1092, 3706], "top": [402, 668, 849, 983, 1211, 1487], "end": [478, 685, 890, 964, 1513, 1759], "H₂ in the gas": [4437]}, "note": "The top's unstable mode needs atoms that are held here, so it isn't among these, and the top's zero-point term keeps a mode too many.", "zero_point_energy_to_add_eV": {"barrier": {"H": -0.098, "D": -0.069}, "top_over_H₂_in_the_gas": {"H": 0.07, "D": 0.05}, "reverse_barrier": {"H": -0.043, "D": -0.03}, "reaction_energy": {"H": -0.055, "D": -0.039}}}, "rates": {"about": "Estimates as (kT/h) exp(−barrier/kT), with any zero-point term above, and with no entropy or tunnelling. They are for atoms that already lie as at that end, so the supply of a reactant isn't in them. A barrier under 0.15 eV has none, nor has a path with no top between its ends, or an end that is held or that lies over a dip. The isotope ratio is from the harmonic partition functions of the modes above. An error of 0.1 eV is a factor of 18 at 125 °C, and of 6 at 400 °C.", "reverse at 125 °C": {"log10_per_second": {"HSE06": 0.9, "HISS": -1.5, "r²SCAN": 1.9, "r²SCAN+rVV10": 2.2, "RPBE": 4.6}, "spread_in_decades": 6.1, "rate_over_that_with_D_for_every_moving_H": 1.4}, "reverse at 400 °C": {"log10_per_second": {"HSE06": 6.1, "HISS": 4.6, "r²SCAN": 6.7, "r²SCAN+rVV10": 6.8, "RPBE": 8.2}, "spread_in_decades": 3.6, "rate_over_that_with_D_for_every_moving_H": 1.2}}, "electrons_in_HSE06": {"gap of amorphous In₃GaZn₂O₈, eV": 2.26, "start": {"iao_charges": {"H271": -0.02, "H272": 0.04, "In12": 0.44, "Zn44": 1.41, "In3": 1.17, "In10": 1.1}, "localised orbitals over the valence edge of amorphous In₃GaZn₂O₈": [{"eV": 1.57, "spin": "both", "filling": 1.0, "largest_shares": {"In12": 0.28, "Zn44": 0.14, "H272": 0.09, "O268": 0.08}}]}, "top": {"iao_charges": {"H271": -0.17, "H272": 0.01, "In12": 0.63, "Zn44": 1.46, "In3": 1.15, "In10": 1.05}, "localised orbitals over the valence edge of amorphous In₃GaZn₂O₈": [{"eV": 1.47, "spin": "both", "filling": 1.0, "largest_shares": {"In12": 0.19, "H271": 0.16, "H272": 0.14, "Zn44": 0.09}}]}, "end": {"iao_charges": {"H271": -0.25, "H272": -0.25, "In12": 1.05, "Zn44": 1.51, "In3": 1.1, "In10": 1.01}, "localised orbitals over the valence edge of amorphous In₃GaZn₂O₈": [{"eV": -0.03, "spin": "both", "filling": 1.0, "largest_shares": {"H271": 0.12, "O138": 0.07, "O242": 0.07, "H272": 0.07}}]}}, "ends_in_HSE06": {"start": [{"atom": "H271", "bonds_angstrom": {"H272": 0.773}}, {"atom": "H272", "bonds_angstrom": {"H271": 0.773}}, {"atom": "In12", "bonds_angstrom": {"O83": 2.182, "O259": 2.195, "O119": 2.199, "O268": 2.346, "Zn44": 2.633}}, {"atom": "Zn44", "bonds_angstrom": {"O193": 1.944, "O138": 1.977, "O264": 2.016, "In12": 2.633}, "bond_angles_degrees": [86.4, 90.5, 101.0, 119.4, 121.8, 133.6]}, {"atom": "In3", "bonds_angstrom": {"O268": 1.984, "O138": 2.068, "O266": 2.124, "O103": 2.127}, "bond_angles_degrees": [79.9, 82.5, 98.5, 104.6, 137.9, 170.2]}, {"atom": "In10", "bonds_angstrom": {"O129": 2.021, "O263": 2.097, "O104": 2.127, "O81": 2.149, "O132": 2.223}}], "end": [{"atom": "H271", "bonds_angstrom": {"In10": 1.848, "In3": 1.939}, "bond_angles_degrees": [155.6]}, {"atom": "H272", "bonds_angstrom": {"In12": 1.748, "Zn44": 1.848}, "bond_angles_degrees": [122.5]}, {"atom": "In12", "bonds_angstrom": {"H272": 1.748, "O83": 2.108, "O259": 2.117, "O119": 2.123, "O268": 2.153}}, {"atom": "Zn44", "bonds_angstrom": {"H272": 1.848, "O138": 1.877, "O193": 1.887, "O264": 1.984}, "bond_angles_degrees": [88.8, 91.3, 96.3, 103.4, 132.9, 154.6]}, {"atom": "In3", "bonds_angstrom": {"H271": 1.939, "O268": 2.037, "O138": 2.064, "O266": 2.098, "O103": 2.131}}, {"atom": "In10", "bonds_angstrom": {"H271": 1.848, "O129": 2.048, "O104": 2.103, "O263": 2.15, "O81": 2.208}}]}, "near_atoms_in_HSE06_angstrom": {"start": {"H272": [0.18, -0.39, -0.42], "H271": [0.43, -0.89, -0.96], "In12": [-1.03, 0.11, 1.64], "Zn44": [1.47, 0.84, 1.22], "In3": [0.96, -2.44, 0.55], "In10": [0.5, 0.55, -2.59], "O138": [2.31, -0.91, 0.84], "O81": [-1.56, 0.08, -2.21], "O268": [-0.26, -2.06, 2.06], "Zn53": [-1.77, 1.91, -1.25], "O129": [-0.09, 2.42, -2.09], "Zn41": [-1.27, -2.03, -2.24], "O253": [-1.37, 3.04, 0.3], "O104": [2.52, 0.63, -1.95], "O193": [1.85, 2.66, 0.67], "O103": [-0.31, -3.15, -1.0], "O119": [-2.91, -1.01, 1.76], "O132": [0.96, -1.59, -2.98], "Zn43": [2.55, 2.62, -1.11], "O259": [-0.6, -0.15, 3.78], "O83": [-2.3, 1.58, 2.63], "O266": [2.48, -3.01, -0.83], "In38": [3.02, -1.4, -2.16], "O264": [2.79, 1.01, 2.74], "Al180": [0.03, -1.87, 3.89], "In14": [3.52, -0.94, 2.56], "Al169": [-2.77, -2.34, 2.92], "O263": [0.91, 0.67, -4.64], "Al168": [-1.79, 1.07, 4.27], "Ga11": [2.4, 3.52, 2.18], "In6": [1.29, -4.24, -2.05], "O85": [1.03, 4.83, -1.36], "In24": [0.39, -1.38, -5.04], "In29": [3.06, 1.21, -4.12], "O246": [-0.55, -5.12, 0.84]}, "top, those over 0.1 Å from the start": {"H272": [0.0, 0.0, 0.0], "H271": [0.35, -0.52, -0.74], "In3": [0.94, -2.27, 0.41], "In10": [0.53, 0.44, -2.48], "O132": [1.02, -1.7, -3.0]}, "end, those over 0.1 Å from the start": {"H272": [0.03, 0.86, 0.7], "H271": [0.35, -0.69, -0.92], "In12": [-1.09, 0.03, 1.75], "Zn44": [1.84, 0.97, 1.07], "In3": [0.94, -2.1, 0.27], "In10": [0.53, 0.55, -2.28], "O138": [2.43, -0.8, 0.84], "O268": [-0.16, -1.9, 1.98], "Zn53": [-1.89, 1.96, -1.36], "Zn41": [-1.35, -1.98, -2.14], "O253": [-1.42, 2.96, 0.27], "O104": [2.62, 0.47, -2.01], "O193": [1.84, 2.83, 0.73], "O132": [1.23, -2.19, -3.14], "Zn43": [2.41, 3.26, -1.05], "In38": [3.09, -1.55, -2.32], "O263": [0.84, 0.54, -4.41], "Ga11": [2.41, 3.6, 2.27], "In6": [1.27, -4.18, -2.13], "In24": [0.42, -1.48, -4.96], "In29": [3.02, 1.14, -4.05], "O246": [-0.62, -5.27, 0.85]}}, "other_routes_in_r²SCAN": ["Its top lies 0.14 eV over the given one's."], "run_times": ["r²SCAN relaxation in our DFT code (270 atoms): 64 s on 16 vCPUs (AMD EPYC).", "r²SCAN single point with a search for lower states in our DFT code, 5 runs (269 to 271 atoms): 129 to 248 s each on 16 vCPUs (AMD EPYC).", "sketches of the reaction's routes from a model of springs: 5 s on 2 vCPUs (AMD EPYC).", "searches for saddles and their ends with a learned potential, and not DFT (271 atoms): 33 s on one shared H100.", "r²SCAN single point in our DFT code, 4 runs (271 atoms): 54 to 82 s each on 16 vCPUs (AMD EPYC, Intel Xeon).", "r²SCAN relaxation of a reaction's end in our DFT code, 9 runs (269 to 271 atoms): 108 to 201 s each on 16 vCPUs (AMD EPYC).", "r²SCAN elastic band in our DFT code, 2 runs (271 atoms): 1,013 to 1,225 s each on 16 vCPUs (AMD EPYC).", "HSE06 relaxation in our DFT code (270 atoms): 32 s on one H200.", "HSE06 single point with a search for lower states in our DFT code (270 atoms): 598 s on 32 vCPUs (AMD EPYC).", "HSE06 relaxation of a reaction's end in our DFT code (271 atoms): 21 s on one H100.", "HSE06 relaxation of a reaction's end in our DFT code, 2 runs (269 to 271 atoms): 23 to 28 s each on one H200.", "HSE06 elastic band in our DFT code (271 atoms): 117 s on one H200.", "HSE06 single point with a search for lower states in our DFT code (271 atoms): 39 s on one H100.", "HSE06 single point with a search for lower states in our DFT code, 3 runs (269 to 271 atoms): 36 to 39 s each on one H200.", "HISS single point with a search for lower states in our DFT code, 3 runs (271 atoms): 53 to 60 s each on one H200.", "HISS single point with a search for lower states in our DFT code (270 atoms): 909 s on 32 vCPUs (Intel Xeon).", "HISS single point with a search for lower states in our DFT code (269 atoms): 55 s on one H100.", "RPBE single point with a search for lower states in our DFT code, 5 runs (269 to 271 atoms): 127 to 147 s each on 16 vCPUs (AMD EPYC, Intel Xeon).", "r²SCAN+rVV10 single point with a search for lower states in our DFT code, 5 runs (269 to 271 atoms): 159 to 184 s each on 16 vCPUs (AMD EPYC).", "r²SCAN displacements of hydrogen in our DFT code, 3 runs (271 atoms): 368 to 495 s each on 16 vCPUs (AMD EPYC)."]}